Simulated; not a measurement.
{"formula": "MnAlTe4", "space_group": "P2/m", "property": "relaxed structure and formation energy", "method": {"name": "r²SCAN+rVV10", "program": "dft", "known_error": "On layered crystals in our tests, it missed measured formation enthalpies by 0.08 eV per atom and volumes by 1.9% on average. Its competing phases and elements may have used any of our builds. Put on one zero, their energies agreed within 0.13 meV per atom in nine of ten, but about one magnetic run in fifty ended in another state."}, "notes": ["The values with spin–orbit coupling rest on a further run, with no atom moved and the spins started along c. All the others leave it out.", "The hull is built from a list of measured and predicted phases of these elements, in the same method. Most of those were relaxed by a learned potential and then loosely by DFT, which in a few left the potential's cell as it was.", "In our tests the cohesive energies of 22 transition metals missed by 0.4 eV per atom on average, and a compound carries its elements' errors in proportion.", "The states at the Fermi level are averaged over about 0.1 eV.", "A label such as Te1 counts that element's sites, in the structure's order.", "The formation energy is relative to antiferromagnetic δ-Mn (lower in r²SCAN+rVV10 than its usual form), fcc Al and trigonal Te.", "Our list of phases has no other structure of this formula, so none was compared.", "r²SCAN+rVV10 can give a metal moments that are too large, or that the real one lacks, and can choose the wrong order."], "structure": {"cell": {"a": 6.638, "b": 3.8, "c": 6.837, "beta": 108.16}, "sites": [["Mn", "1a", 0, 0, 0], ["Al", "1f", 0, 0.5, 0.5], ["Te", "2m", 0.2507, 0, 0.7554], ["Te", "2n", 0.2452, 0.5, 0.238]], "relaxed_in": "r²SCAN+rVV10", "before_relaxation": {"source": "a calculated one from the Alexandria database", "space_group": "P2/m", "cell": {"a": 6.745, "b": 3.803, "c": 6.849, "beta": 106.11}, "sites": [["Mn", "1a", 0, 0, 0], ["Al", "1f", 0, 0.5, 0.5], ["Te", "2m", 0.2459, 0, 0.7495], ["Te", "2n", 0.2378, 0.5, 0.2236]]}}, "values": {"formation_energy_eV_per_atom": -0.345, "energy_above_hull_meV_per_atom": 82, "cohesive_energy_eV_per_atom": 3.22, "band_gap_eV": 0.0, "states_at_fermi_level_per_eV_per_atom": 0.41, "unenhanced_sommerfeld_coefficient_mJ_per_K2_per_mol_of_atoms": 0.98, "density_g_per_cm3": 6.0, "volume_Å3_per_atom": 27.31, "magnetic_order": "antiferromagnetic", "kind_of_order_is_decided_in_this_method": true, "net_moment_μB_per_formula_unit": 0.0, "formation_energy_with_spin_orbit_eV_per_atom": -0.351, "band_gap_with_spin_orbit_eV": 0.0, "states_at_fermi_level_with_spin_orbit_per_eV_per_atom": 0.39, "dimensions_of_bonding": 2, "is_polar": false, "nearest_neighbours_Å": {"Mn–Te": 2.69, "Al–Te": 2.76}, "neighbours": {"Mn": "6 Te (4 at 2.69 and 2 at 2.70 Å) [MnTe₆ octahedron]", "Al": "6 Te (4 at 2.76 and 2 at 2.77 Å) [AlTe₆ octahedron]", "Te1": "1 Mn at 2.70 Å and 2 Al at 2.76 Å", "Te2": "2 Mn at 2.69 Å and 1 Al at 2.77 Å"}, "shortest_distances_of_other_pairs_Å": {"Mn–Mn": 3.8, "Al–Al": 3.8, "Mn–Al": 3.91}, "lowest_mixture_of_other_formulas": [{"formula": "MnTe2", "space_group": "P-3m1", "share_of_atoms": 0.417, "formation_energy_eV_per_atom": -0.41, "structure_is_by_analogy": true}, {"formula": "Al2Te5", "space_group": "C2/m", "share_of_atoms": 0.389, "formation_energy_eV_per_atom": -0.384, "structure_is_from": "the Materials Project"}, {"formula": "MnAl2Te4", "space_group": "I-4", "share_of_atoms": 0.194, "formation_energy_eV_per_atom": -0.549, "structure_is_by_analogy": true}], "energy_above_that_mixture_meV_per_atom": 82}, "notes_on_the_results": {"notes": ["DFT reaches this structure both by itself and after a learned potential has taken the relaxation's first steps. No distortion of lower symmetry was looked for, except any that an order of spins or orbitals brings, so the crystal may be unstable against one.", "Through its 6 Te, Mn shares edges with 2 Mn and 4 Al. Through its 6 Te, Al shares edges with 4 Mn and 2 Al.", "The strongest bonds, judged by their lengths, form layers, and the shortest contact between those is Te–Te at 3.84 Å.", "The MnTe₂ in the mixture lies 5 meV per atom below a measured form, which is in space group Pa-3 (COD 1011352)."]}, "run_times": {"relaxation_and_ground_state": ["The learned potential PET-OMat, first guess at the structure, which DFT may not use (6 atoms): 10 s on 4 vCPUs (AMD EPYC).", "r²SCAN+rVV10 single point, 2 runs (6 atoms, spin-polarised): 10 s (48 k-points) and 11 s (54 k-points) on 4 vCPUs (AMD EPYC).", "r²SCAN+rVV10 single point, 13 runs (spin-polarised, light settings): from 5 s to 10 s (both of those: 12 atoms, 120 k-points) on 16 vCPUs (AMD EPYC), summing to 1.7 min.", "r²SCAN+rVV10 relaxation, 6 runs (spin-polarised): from 15 s (6 atoms, 100 k-points, 7 steps) to 39 s (6 atoms, 560 k-points, 6 steps) on 16 vCPUs (AMD EPYC), summing to 3.1 min.", "r²SCAN+rVV10 single point with band energies (12 atoms, 280 k-points, bands at 188 k-points, spin-polarised): 27 s on 16 vCPUs (AMD EPYC).", "r²SCAN+rVV10 single point with density of states (12 atoms, 70 k-points, 560-point k-mesh for the density of states, spin-polarised): 21 s on 16 vCPUs (AMD EPYC).", "r²SCAN+rVV10+SOC single point with density of states (12 atoms, 70 k-points, 560-point k-mesh for the density of states): 79 s on 16 vCPUs (AMD EPYC).", "Together these used 1.9 vCPU-hours."]}}